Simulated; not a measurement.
{"formula": "ScNiPtGa", "space_group": "P-6m2", "property": "plasma frequency and Fermi velocity", "method": {"name": "r²SCAN", "program": "The DFT code and BoltzTraP2 26.3.1", "known_error": "In our tests on 28 metals, its plasma frequencies missed the measured ones by 13% in the median and were mostly too high, most of all in the magnets Fe and FeSn, at 1.7 and 2.6 times the measured."}, "notes": ["BoltzTraP2 interpolated the bands from 150 irreducible k-points. The sums over the Fermi surface are at 300 K, without spin–orbit coupling. The plasma frequency is Drude's, unscreened. All electrons are taken to have one mean free path λ, which isn't calculated. Correlations that make electrons heavier are left out."], "values": {"plasma_frequency_eV": 4.58, "rms_fermi_velocity_1e5_m_per_s": 4.35, "resistivity_times_mean_free_path_1e-16_ohm_m2": 11.3, "lowest_plasma_frequency_eV": 3.58, "highest_plasma_frequency_eV": 5.01, "resistivity_times_mean_free_path_along_best_axis_1e-16_ohm_m2": 9.5, "resistivity_times_mean_free_path_along_worst_axis_1e-16_ohm_m2": 17.9}, "structure": {"cell": {"a": 4.165, "c": 8.38}, "sites": [["Sc", "1a", 0, 0, 0], ["Sc", "1d", "1/3", "2/3", 0.5], ["Ni", "2g", 0, 0, 0.3408], ["Pt", "2h", "1/3", "2/3", 0.1703], ["Ga", "2i", "2/3", "1/3", 0.2684]], "relaxed_in": "r²SCAN", "starting_structure": "a calculated one from the Open Quantum Materials Database"}, "ground_state": {"method": "r²SCAN", "program": "dft", "energy_above_hull_meV_per_atom": 49, "magnetic_order": "none"}, "notes_on_the_results": {"notes": ["The plasma frequency is 5.01 eV in the ab plane and 3.58 along c, with a root mean square of 4.58. On their own k-mesh, these sums have 0.67 states per eV and atom at the Fermi level.", "The resistivity times λ is 9.50 × 10⁻¹⁶ Ω m² in the ab plane and 17.9 along c, with a harmonic mean of 11.3."]}, "run_times": {"this_property": ["r²SCAN single point with band energies, 2 runs (8 atoms, 500 k-points): 26 s (bands at 64 k-points) and 39 s (bands at 150 k-points) on 4 vCPUs (Intel Xeon).", "r²SCAN single point with band energies (8 atoms, 500 k-points, bands at 320 k-points): 18 s on 16 vCPUs (Intel Xeon).", "BoltzTraP2, band interpolation and Boltzmann transport, 2 runs (8 atoms, 5 bands): 4 s (64 irreducible k-points) and 5 s (150 irreducible k-points) on 4 vCPUs (Intel Xeon).", "Together these used 9.7 vCPU-minutes."]}}